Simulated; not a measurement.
{"defect": "Ti in place of Al", "place": "0.5 Å into the amorphous Al₂O₃ from interface 2, amorphous InGaZnO₄ over amorphous Al₂O₃", "stack": "amorphous Al₂O₃ on amorphous InGaZnO₄", "series": ["an impurity on one Al site of amorphous Al₂O₃ (at atom Al181) in a stack of amorphous Al₂O₃ on amorphous InGaZnO₄, by its element"], "model": "The clean cell has 270 atoms and is 11.0 × 11.0 Å in the plane. It repeats 14 Å of amorphous InGaZnO₄ and 11 Å of amorphous Al₂O₃, with no vacuum. The periodic stack has 14 Å of amorphous InGaZnO₄ and 11 Å of amorphous Al₂O₃, with two abrupt interfaces and no hydrogen. Both glasses were melted and quenched together, with walls to keep their cations from mixing, on the learned potential NEP89, and then annealed on the learned potential PET-MAD, while a restraint kept the layers from polarising along the normal. This one was chosen from 8 that r²SCAN relaxed, by their energies, gaps, built-in fields and odd coordinations. r²SCAN aged it by keeping whichever of 630 local disturbances lowered it, and relaxed its atoms and its period at a fixed area. The disorder of so small a cell leaves a built-in field of about 0.4 V/nm in the amorphous InGaZnO₄, in r²SCAN. It is one model of many possible local structures.", "method": "Plane-wave PAW DFT in our DFT code, with waves that fade out about a cutoff of 510 eV and end at 561, the one k-point (¼, ¼, ¼) and 0.01 eV of Gaussian smearing. The meta-GGA r²SCAN and the screened hybrid HSE06 each relaxed all the atoms, at a fixed lattice. The learned potential PET-MAD, which knows no charge, relaxed 40 starts near this site and proposed 12 forms. Rough neutral single points, and then the relaxed states' orbitals, suggested which charges could be stable with the Fermi level between about -0.1 and 4.2 eV on HSE06's scale below. No charge past ±4 was tried, nor past ±2 in a cell that differs from the clean one only by an O atom or an added H. r²SCAN relaxed the likeliest forms, and some that were built by rule, with the charge +1 or 0. In each charge that it held, it also relaxed any new form among the lowest two that another learned potential found from those forms and 32 or more distortions. That search had two rounds, whose starts and forms are counted together, repeats included. The second had more and other distortions, and handed up to twice as many forms to r²SCAN. HSE06 relaxed the lowest of them and further starts, with the charge +1, 0 or −1. Each charge's lowest state was then solved again, in every functional, with a free spin and a search for lower electronic states. A charge counts only if it stays at the defect. Its periodic images are removed by this study's own solution of Komsa and Pasquarello's model, with a Gaussian charge and a fitted dipole between layers of calculated permittivity, lined up at the far atoms. As a check, HSE06 relaxed each state again in a cell of twice the area, without that search. A layer's band edges are calculated apart, in the same functional on a k-mesh, and lined up by the potential at its inner atoms. They are the bulk material's, and lack a thin layer's confinement, though a monolayer's are those of the lone sheet. A crystal's have r²SCAN's shift from spin–orbit coupling, which nothing else has, and a glass's lie in the tails of its bands. No energy has vibrations or temperature.", "known_errors": "Against 10 measured levels of dangling bonds at Si and SiC under SiO₂, HSE06 was 0.58 eV off on average (28% of the gap). That failed our check, as it did no better between like cases than predicting no change. On Si its +1/0 levels were on average 0.31 eV too low (28%), and its 0/−1 levels 0.13 eV too high (12%). On SiC those of a C adatom over a second-layer C, which may not be the measured centre, were 2.01 eV too high (62%). Against 46 measured levels of main-group defects in bulk crystals, placed in the middle of such stacks' channels, HSE06 gave a value for 43, and was 0.13 eV off on average (7% of the gap). That missed our marks, but beat predicting no change between like cases. Against 24 measured levels of transition metals placed likewise, HSE06 was 0.18 eV off on average (13% of the gap). That passed our check. Against 9 measured levels in insulators, which are less surely assigned, HSE06 gave a value for 7, and was 0.54 eV off on average (8% of the insulator's calculated gap), mostly too low. That missed our marks, but beat predicting no change between like cases. Against 36 measured valence offsets at insulators, HSE06 was 0.73 eV off on average (36% of their size), mostly too low. That missed our marks, but beat predicting no change between like cases. HSE06's isotropic hyperfine couplings were a median of 22% from 9 measured ones. That missed our marks, but beat predicting no change between like cases. This stack's HSE06 barrier for holes from amorphous InGaZnO₄ into amorphous Al₂O₃, as a mean over its interfaces, is 1.21 eV (127%) under one laboratory's measurement, and has the opposite sign, so which side's band edge is the higher is probably wrong here. A 4×4 k-mesh moved r²SCAN's formation energies of seven defects by up to 0.03 eV (about 1%) in a stack on Si that is 12 Å wide, and a Si vacancy's by 0.18 eV (about 5%) in one of 11 Å. The search for forms had one round unless the method says two, and it can miss a lower one, above all in a glass. After one round, a harder search put some charge over 0.1 eV lower in r²SCAN in 18 of 70 random defects, by 0.55 eV on average (19% of those formation energies) and up to 1.3. After two, a third round did so in 8 of 50 others, by 0.47 eV on average (23% of those formation energies) and up to 1.0. A state with fewer than two unpaired electrons had our DFT code's light search for lower electronic states, and its standard one lowered none of 180 such states. In 139 defects, VASP's r²SCAN levels on the same structures differed by 0.02 eV on average (0.8% of the first layer's HSE06 gap).", "notes": ["The defect may have further levels in its own layer's wider gap, since a charge whose orbital lies in the bands of amorphous InGaZnO₄ can't be kept on it here.", "In HSE06 the valence band of amorphous Al₂O₃ reaches into the gap of amorphous InGaZnO₄, to 0.15 eV, so a level or a Fermi level under that lies in that band.", "At a level outside the gap of amorphous InGaZnO₄, one of the two charges would in time give its carrier to those bands. It stays at the defect here, since this thin cell's gap is wider or its own atoms hold it."], "conventions": "Edges, levels and orbitals count from each functional's own valence edge of amorphous InGaZnO₄, where that layer comes nearest to the defect. A formation energy has the Fermi level there, and exchanges atoms with hcp Ti and fcc Al. A solid element has its r²SCAN structure, a dense k-mesh, and no spin unless it's Cr, Mn, Fe, Co or Ni. A hybrid's energy for a metal is a doubtful zero, as the program often warned there of an unstable state, and its search lowered Co and Ni by 0.1 to 0.3 eV an atom. Atoms keep their numbers in the clean stack. The near atoms' places count from the defect's centre, with z across the layers. Each is at its periodic image nearest that, so a bond may cross the cell's edge. An IAO charge is an atom's charge in our DFT code's intrinsic atomic orbitals. A distortion includes any shift of whole layers against each other, which so small a cell can exaggerate.", "the_site_in_the_clean_stack_in_HSE06": {"atoms": [{"atom": "Al181", "bonds_angstrom": ["O 1.728", "O 1.745", "O 1.775", "O 1.779"], "bond_angles_degrees": [103.2, 106.9, 107.5, 108.1, 113.4, 117.9], "iao_charge": 1.31}]}, "band_edges_eV": {"HSE06": {"amorphous InGaZnO₄": {"valence": 0.0, "conduction": 2.62}, "amorphous Al₂O₃": {"valence": 0.15, "conduction": 5.59}}, "HISS": {"amorphous InGaZnO₄": {"valence": 0.0, "conduction": 3.55}, "amorphous Al₂O₃": {"valence": 0.08, "conduction": 6.59}}, "TASK": {"amorphous InGaZnO₄": {"valence": 0.0, "conduction": 2.47}, "amorphous Al₂O₃": {"valence": 0.05, "conduction": 6.16}}, "r²SCAN": {"amorphous InGaZnO₄": {"valence": 0.0, "conduction": 1.51}, "amorphous Al₂O₃": {"valence": 0.12, "conduction": 4.49}}}, "lowest held charges as the Fermi level rises through the gap of amorphous InGaZnO₄": {"HSE06": ["+1"], "HISS": ["+1"], "TASK": ["+1"], "r²SCAN": ["+1"]}, "charge_transition_levels": [{"charges": "+1/0", "eV": {"HSE06": 3.77, "HISS": 3.97, "TASK": 3.37}, "against amorphous InGaZnO₄": {"over the conduction edge": ["HSE06", "HISS", "TASK"]}, "in_HSE06": {"both_charges_can_be_the_lowest": true, "mass_weighted_distortion_angstrom_root_u": 3.4, "note": "The two charges differ in their bonds, so the distortion and any relaxation energy include that rebonding, which may have a barrier.", "from the edges of amorphous InGaZnO₄, eV": {"over_valence": 3.77, "under_conduction": -1.15}, "from the edges of amorphous Al₂O₃, eV": {"over_valence": 3.62, "under_conduction": 1.82}, "at the fixed atoms of charge 0": {"vertical_level_eV": 2.52, "relaxation_energy_eV": 1.25}, "eV in a cell of twice the area": 3.78}}], "charge_states": [{"charge": "+1", "formation_energy_eV": {"HSE06": -2.94, "HISS": -3.44, "r²SCAN": -1.9}, "in_HSE06": {"net_spin_moment_mu_B": 0, "atoms": [{"atom": "Ti271", "bonds_angstrom": {"O135": 1.747, "O114": 1.842, "O194": 1.865, "O208": 1.875, "O73": 2.215}, "iao_charge": 1.55}, {"atom": "O82", "bonds_angstrom": {"Al172": 1.882, "Al153": 1.969, "Al171": 2.009, "Al176": 2.133}, "bond_angles_degrees": [86.8, 91.0, 92.5, 93.0, 95.4, 176.5], "iao_charge": -0.87, "iao_charge_in_the_clean_stack": -0.87}, {"atom": "Al149", "bonds_angstrom": {"O105": 1.732, "O204": 1.755, "O130": 1.769, "O134": 1.787}, "bond_angles_degrees": [90.9, 98.7, 108.2, 116.3, 118.1, 122.6], "iao_charge": 1.31, "iao_charge_in_the_clean_stack": 1.29}], "new_bonds_angstrom": {"O73–Ti271": 2.21, "O82–Al176": 2.13, "O114–Ti271": 1.84, "O135–Ti271": 1.75, "O194–Ti271": 1.86, "O208–Ti271": 1.87}, "broken_bonds_angstrom": {"O82–Al149": 2.59}, "largest_move_of_a_host_atom_angstrom": {"within 5 Å": 0.47, "beyond": 0.27}, "localised_orbitals": [{"eV": 4.55, "spin": "both", "filling": 0.0, "share_on_the_near_atoms": 0.79, "largest_shares": {"Ti271": 0.58}}, {"eV": 5.04, "spin": "both", "filling": 0.0, "share_on_the_near_atoms": 0.64, "largest_shares": {"Ti271": 0.44}}], "included_correction_for_periodic_images_eV": 0.08, "near_atoms_angstrom": {"Ti271": [0.06, 0.05, -0.02], "O135": [-0.64, -0.85, 1.3], "O208": [-1.14, 1.22, -0.86], "O194": [1.29, -1.04, -0.9], "O114": [1.14, 1.37, 0.67], "O73": [-1.16, -1.31, -1.27], "Al166": [-2.31, -0.02, -1.49], "Al160": [0.2, -2.37, -1.4], "Al177": [2.96, -0.63, -1.41], "Ga5": [-0.75, -2.86, 1.64], "In32": [-2.93, -0.57, 1.62], "Zn46": [0.49, 3.15, 1.18], "Al185": [-1.07, 2.94, -1.44], "In28": [2.99, 0.97, 1.55], "O89": [0.23, -3.5, -0.02], "O267": [2.61, 0.97, -2.13], "Al158": [1.17, 1.56, -3.01], "Al176": [-5.3, -3.76, -6.64], "Al171": [3.42, -4.5, -8.45], "Al153": [-3.94, -3.02, -9.0], "O82": [5.28, -3.81, -8.73], "O134": [3.05, -4.2, -10.27], "Al172": [-5.03, 5.46, -9.01], "Al149": [4.57, -4.08, -11.21], "O105": [5.2, -2.49, -11.45], "O204": [-5.42, -5.44, -10.77], "O130": [4.49, -4.35, 12.68]}}, "change of HSE06's formation energy in a cell of twice the area, eV": -0.01, "higher_forms_without_the_electronic_search": {"r²SCAN": [{"eV_higher": 0.35, "net_spin_moment_mu_B": 0, "new_bonds_angstrom": {"O73–Ti271": 2.65, "O82–Al176": 2.11, "O114–Ti271": 1.86, "O123–Al166": 1.83, "O135–Ti271": 1.79, "O194–Ti271": 1.91, "O208–Ti271": 1.74}, "broken_bonds_angstrom": {"O82–Al149": 2.59, "O123–Al142": 2.7, "Al166–O208": 3.12}}, {"eV_higher": 0.71, "net_spin_moment_mu_B": 0, "new_bonds_angstrom": {"O73–Ti271": 2.23, "O86–Al185": 2.17, "O114–Ti271": 1.85, "O135–Ti271": 1.75, "O139–Al141": 2.04, "Al160–O236": 1.83, "O194–Ti271": 1.88, "O208–Ti271": 1.89}, "broken_bonds_angstrom": {"O89–Al160": 3.27, "O139–Al142": 2.45, "Al150–O236": 2.98}}, {"eV_higher": 0.84, "net_spin_moment_mu_B": 0, "new_bonds_angstrom": {"In39–O117": 2.24, "Zn46–O77": 2.12, "Zn46–O128": 1.95, "Zn46–O131": 2.24, "O65–Ti271": 2.05, "O86–Al185": 2.08, "O114–Ti271": 1.84, "O135–Ti271": 1.72, "O136–Ti271": 2.21, "Al187–O249": 1.93, "O208–Ti271": 1.94}, "broken_bonds_angstrom": {"Ga5–O135": 3.34, "Ga17–O131": 3.02, "In22–O65": 3.13, "In25–O117": 2.56, "In37–O100": 2.55, "In39–O72": 3.15, "Zn46–O65": 2.91, "Zn46–O136": 3.49, "Zn50–O243": 2.59, "O97–Al187": 2.49}}, {"eV_higher": 0.91, "net_spin_moment_mu_B": 0, "new_bonds_angstrom": {"Zn46–O208": 2.05, "O82–Al176": 2.13, "O93–Ti271": 1.8, "O114–Ti271": 1.82, "O135–Ti271": 1.78, "O139–Al141": 2.18, "Al170–O222": 2.0, "Al187–O249": 1.86, "O194–Ti271": 1.89}, "broken_bonds_angstrom": {"Ga9–O93": 2.78, "Ga17–O131": 2.67, "In26–O93": 2.52, "In27–O198": 2.75, "Zn46–O92": 3.55, "O82–Al149": 2.62, "O97–Al187": 2.81, "Al165–O222": 2.9}}]}}, {"charge": "0", "formation_energy_eV": {"HSE06": 0.83, "HISS": 0.53}, "in_HSE06": {"net_spin_moment_mu_B": 1, "atoms": [{"atom": "Ti271", "bonds_angstrom": {"O135": 1.826, "O194": 1.943, "O208": 1.955, "O114": 1.971, "O73": 2.22}, "iao_charge": 1.36}], "new_bonds_angstrom": {"O73–Ti271": 2.22, "O114–Ti271": 1.97, "O135–Ti271": 1.83, "O194–Ti271": 1.94, "O208–Ti271": 1.96}, "largest_move_of_a_host_atom_angstrom": {"within 5 Å": 0.41, "beyond": 0.11}, "hirshfeld_spins": {"Ti271": 0.84}, "hyperfine_couplings_MHz": [{"atom": "Ti271", "isotope": "Ti-47", "isotropic": 32.6, "principal_values": [14.2, 20.5, 63.1]}, {"atom": "Al160", "isotope": "Al-27", "isotropic": 21.5, "principal_values": [20.3, 21.4, 22.8]}, {"atom": "O114", "isotope": "O-17", "isotropic": 5.4, "principal_values": [-0.3, 7.0, 9.3]}, {"atom": "O194", "isotope": "O-17", "isotropic": 4.8, "principal_values": [-1.4, 7.1, 8.6]}], "localised_orbitals": [{"eV": 3.12, "spin": "up", "filling": 1.0, "share_on_the_near_atoms": 0.98, "largest_shares": {"Ti271": 0.77}}], "included_correction_for_periodic_images_eV": 0.0, "near_atoms_angstrom": {"Ti271": [0.0, 0.0, 0.0], "O135": [-0.71, -0.94, 1.4], "O194": [1.3, -1.06, -0.98], "O208": [-1.13, 1.28, -0.95], "O114": [1.17, 1.43, 0.69], "O73": [-1.2, -1.34, -1.3], "Al166": [-2.29, 0.02, -1.48], "Al160": [0.2, -2.35, -1.41], "Al177": [2.93, -0.63, -1.4], "Zn46": [0.41, 3.11, 1.15], "In32": [-2.9, -0.6, 1.61], "Ga5": [-0.78, -2.84, 1.67], "In28": [2.94, 0.99, 1.54], "Al185": [-1.07, 2.97, -1.46], "O89": [0.21, -3.51, -0.04], "O267": [2.64, 0.99, -2.16], "Al158": [1.17, 1.57, -2.99]}}, "change of HSE06's formation energy in a cell of twice the area, eV": 0.0}], "to_add_to_HSE06's_formation_energies_eV": {"with Al from amorphous Al₂O₃ that is in equilibrium with the element O": -7.49}, "charges_tried_and_not_held": {"HSE06": {"−1": "an electron lay in the stack's own empty states, wholly or in part"}, "r²SCAN": {"0": "an electron lay in the stack's own empty states, wholly or in part"}}, "agreement_of_the_functionals": {"formation_energies_of_one_sign": "2 of 2"}, "run_times": ["r²SCAN relaxation in our DFT code, 6 runs (270 atoms): 71 to 586 s each on 16 vCPUs (AMD EPYC, Intel Xeon 6975P-C).", "search of the defect's forms with the learned potential PET-MAD, 2 runs (270 atoms): 230 to 345 s each on 16 vCPUs (AMD EPYC, Intel Xeon).", "r²SCAN single point with a search for lower states in our DFT code, 2 runs (270 atoms): 135 to 461 s each on 16 vCPUs (AMD EPYC, Intel Xeon).", "r²SCAN rough single points on the proposed forms in our DFT code, 4 runs (270 atoms): 55 to 358 s each on 16 vCPUs (AMD EPYC, Intel Xeon, Intel Xeon Platinum 8488C).", "relaxations with a learned potential, and not DFT, 2 runs (270 atoms): 7 to 8 s each on one shared H100.", "r²SCAN relaxation in our DFT code, 3 runs (270 atoms): 14 to 17 s each on one H100.", "HSE06 relaxation in our DFT code (270 atoms): 19 s on one H200.", "HSE06 single point with a search for lower states in our DFT code (270 atoms): 35 s on one H200.", "HSE06 relaxation in our DFT code, 5 runs (270 to 540 atoms): 23 to 122 s each on one H100.", "HSE06 single point with a search for lower states in our DFT code, 3 runs (270 atoms): 38 to 63 s each on one H100.", "HISS single point with a search for lower states in our DFT code, 3 runs (270 atoms): 63 to 97 s each on one H100.", "TASK single point with a search for lower states in our DFT code, 2 runs (270 atoms): 17 to 20 s each on one H100.", "TASK single point with a search for lower states in our DFT code (270 atoms): 129 s on 16 vCPUs (AMD EPYC).", "HSE06 relaxation in our DFT code (540 atoms): 555 s on 60 vCPUs (Intel Xeon)."]}